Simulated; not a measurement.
{"formula": "SrLaCoMnO6", "space_group": "Cm", "property": "relaxed structure and formation energy", "method": {"name": "r²SCAN+U (U = 2.3 eV on Co and 1.7 eV on Mn)", "program": "dft", "known_error": "On oxides and halides with a U in our tests, it missed measured formation enthalpies by 0.03 eV per atom and volumes by 1% on average. Its competing phases and elements may have used any of our builds. Put on one zero, their energies agreed within 0.13 meV per atom in nine of ten, but about one magnetic run in fifty ended in another state."}, "notes": ["A learned potential took the relaxation's first steps, and DFT finished it. No distortion of lower symmetry was looked for, except any that an order of spins or orbitals brings, so the crystal may be unstable against one.", "The hull is built from a list of measured and predicted phases of these elements, in the same method. Most of those were relaxed by a learned potential and then loosely by DFT, which in a few left the potential's cell as it was.", "The energies of the metals with a U, and of O₂, F₂ and Cl₂, each have a shift that is fitted to measured formation enthalpies.", "A label such as O1 counts that element's sites, in the structure's order.", "The formation energy is relative to fcc Sr (ferromagnetic in r²SCAN, unlike the real metal; the moments lower that metal by about 8 meV per Sr atom), double hcp La, Co's fitted energy, Mn's fitted energy and O₂'s fitted energy.", "Its gap is called direct or indirect in the zone of the magnetic cell, which is 4 times as large as the crystal's primitive cell and folds its bands.", "In our tests on oxides, the gap in r²SCAN with a U missed measured ones by 0.5 eV on average, and was about as often too wide as too narrow.", "r²SCAN+U can choose the wrong magnetic order, or give one to a crystal that really has none.", "With a U, an order of the d orbitals can distort a crystal far more than it really does."], "caution": "Some of these results are doubtful; see the notes after them.", "structure": {"cell": {"a": 9.308, "b": 5.502, "c": 5.547, "beta": 126.2}, "sites": [["Sr", "2a", 0, 0, 0], ["La", "2a", 0.4992, 0, 0.4943], ["Co", "2a", 0.2497, 0, 0.7506], ["Mn", "2a", 0.7498, 0, 0.2503], ["O", "2a", 0.0009, 0, 0.5443], ["O", "2a", 0.4989, 0, 0.9449], ["O", "4b", 0.2237, 0.2607, 0.4689], ["O", "4b", 0.2761, 0.2529, 0.0386]], "relaxed_in": "r²SCAN+U (U = 2.3 eV on Co and 1.7 eV on Mn)", "before_relaxation": {"source": "a calculated one from the Alexandria database", "space_group": "F-43m", "cell": {"a": 7.763}, "sites": [["Sr", "4a", 0, 0, 0], ["La", "4b", 0.5, 0.5, 0.5], ["Co", "4c", 0.25, 0.25, 0.25], ["Mn", "4d", 0.75, 0.75, 0.75], ["O", "24g", 0.5025, 0.25, 0.25]]}}, "values": {"formation_energy_eV_per_atom": -2.551, "energy_above_hull_meV_per_atom": 0, "band_gap_eV": 1.26, "gap_is_direct": false, "least_direct_gap_eV": 1.4, "density_g_per_cm3": 6.32, "volume_Å3_per_atom": 11.46, "magnetic_order": "antiferromagnetic", "kind_of_order_is_decided_in_this_method": false, "net_moment_μB_per_formula_unit": 0.0, "dimensions_of_bonding": 3, "is_polar": true, "nearest_neighbours_Å": {"Co–O": 1.88, "Mn–O": 1.9, "La–O": 2.5, "Sr–O": 2.53}, "neighbours": {"Sr": "12 O at 2.53 to 3.01 Å [SrO₁₂ cuboctahedron]", "La": "12 O at 2.50 to 3.05 Å [LaO₁₂ cuboctahedron]", "Co": "6 O at 1.88 to 2.03 Å [CoO₆ octahedron]", "Mn": "6 O (5 at 1.90 and 1 at 1.91 Å) [MnO₆ octahedron]", "O1": "1 Co at 1.88 Å, 1 Mn at 1.90 Å (Co–O–Mn 166°), 2 Sr at 2.53 and 3.01 Å and 2 La at 2.76 Å", "O2, O3 and O4": "1 Co at 1.89 to 2.03 Å, 1 Mn at 1.90 to 1.91 Å (Co–O–Mn 162 to 169°), 2 La (1 at 2.50 to 2.54 and 1 at 2.87 to 3.05 Å) and 2 Sr at 2.60 to 2.84 Å"}, "shortest_distances_of_other_pairs_Å": {"La–Mn": 3.32, "Sr–Mn": 3.33, "La–Co": 3.33, "Sr–Co": 3.33, "Sr–La": 3.75, "Co–Mn": 3.75}, "lowest_mixture_of_other_formulas": [{"formula": "La2CoMnO6", "space_group": "P2_1/c", "share_of_atoms": 0.4, "formation_energy_eV_per_atom": -2.845, "structure_is_from": "the Materials Project"}, {"formula": "SrCo3O6", "space_group": "C2", "share_of_atoms": 0.2, "formation_energy_eV_per_atom": -1.619, "structure_is_by_analogy": true}, {"formula": "Sr7Mn4O15", "space_group": "P2_1/c", "share_of_atoms": 0.173, "formation_energy_eV_per_atom": -2.709, "structure_is_from": "the Materials Project"}, {"formula": "SrMnO3", "space_group": "C222_1", "share_of_atoms": 0.167, "formation_energy_eV_per_atom": -2.551, "structure_is_from": "the Materials Project"}, {"formula": "La2O2(O2)", "space_group": "C2/m", "share_of_atoms": 0.06, "formation_energy_eV_per_atom": -3.24, "structure_is_by_analogy": true}], "energy_above_that_mixture_meV_per_atom": 0}, "notes_on_the_results": {"notes": ["The lowest orders lie so close that the rougher and the final runs rank them differently, so the kind of order isn't decided.", "The crystal's relaxation began in space group F-43m with 10 atoms in the primitive cell, and didn't keep that symmetry.", "Through its 12 O, Sr shares faces with 6 La, 4 Co and 4 Mn, and corners with 12 Sr. Through its 12 O, La shares faces with 6 Sr, 4 Co and 4 Mn, and corners with 12 La. Through its 6 O, Co shares faces with 4 Sr and 4 La, and corners with 6 Mn. Through its 6 O, Mn shares faces with 4 Sr and 4 La, and corners with 6 Co.", "Another structure of this formula, one from the Materials Project in space group I-4m2, lies 8 meV per atom above the crystal.", "Occupations of the d shells' natural orbitals, out of 1 for each spin, with U = 2.3 eV on Co and 1.7 eV on Mn: Co, majority 1.00 × 3, 0.98, 0.97 and minority 0.99, 0.37, 0.22, 0.19, 0.18; Mn, majority 0.99 × 3, 0.53, 0.49 and minority 0.30, 0.29, 0.14, 0.13 × 2.", "The electrons with a U may settle in several states, and this is the lowest that a search found in this cell. The orbitals with a U have less symmetry than the starting structure, and the atoms were free to follow."]}, "run_times": {"relaxation_and_ground_state": ["The learned potential PET-OMat, first guess at the structure, which DFT may not use (10 atoms): 8 s on 4 vCPUs (Intel Xeon).", "r²SCAN+U single point, 4 runs (10 atoms, 5×5×5 k-mesh, spin-polarised): 16 s to 2.9 min each on 4 vCPUs (AMD EPYC), summing to 4.0 min.", "r²SCAN+U search for the lowest filling of the orbitals, 3 runs (spin-polarised, light settings): from 76 s (10 atoms, 24 k-points) to 2.2 min (10 atoms, 3×3×3 k-mesh) on 4 vCPUs (AMD EPYC), summing to 5.6 min.", "r²SCAN+U single point, 16 runs: from 15 s (10 atoms, 5×5×5 k-mesh, spin-polarised) to 59 s (40 atoms, 12 k-points, spin-polarised, light settings) on 4 vCPUs (AMD EPYC), summing to 7.2 min.", "r²SCAN+U single point, 15 runs (spin-polarised): from 14 s (20 atoms, 84 k-points, light settings) to 82 s (40 atoms, 96 k-points) on 16 vCPUs (AMD EPYC), summing to 6.3 min.", "r²SCAN+U relaxation (10 atoms, 6×6×6 k-mesh, spin-polarised, 10 steps): 2.5 min on 4 vCPUs (AMD EPYC).", "r²SCAN+U relaxation, 3 runs (spin-polarised): from 28 s (10 atoms, 162 k-points, 7 steps) to 40 s (40 atoms, 18 k-points, 7 steps) on 16 vCPUs (AMD EPYC), summing to 1.7 min.", "r²SCAN+U single point with band energies, 3 runs (40 atoms, 96 k-points, spin-polarised): from 2.1 min (bands at 55 k-points) to 3.1 min (bands at 78 k-points) on 16 vCPUs (AMD EPYC), summing to 7.5 min.", "Together these used 5.5 vCPU-hours."]}}